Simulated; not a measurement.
{"formula": "LiInSiO4", "space_group": "Pnma", "property": "band gap", "method": {"name": "HSE06, without phonons or spin–orbit coupling, but for the values that name the coupling", "program": "dft"}, "notes": ["Coordinates of k are in the reciprocal axes of the conventional cell."], "structure": {"cell": {"a": 10.493, "b": 6.073, "c": 4.846}, "sites": [["Li", "4a", 0, 0, 0], ["In", "4c", 0.2246, 0.25, 0.4768], ["Si", "4c", 0.4119, 0.25, 0.922], ["O", "4c", 0.0543, 0.25, 0.7079], ["O", "4c", 0.4031, 0.25, 0.2531], ["O", "8d", 0.1626, 0.5414, 0.2703]], "relaxed_in": "r²SCAN", "starting_structure": "a measured one from the Crystallography Open Database"}, "values": {"band_gap_eV": 5.08, "gap_type": "indirect, but nearly direct", "valence_top_at": "zone-boundary point k = (0, 0.5, 0.5)", "conduction_bottom_at": "Γ", "least_direct_gap_eV": 5.1, "least_direct_gap_at": "Γ", "band_gap_with_spin_orbit_eV": 5.08}, "ground_state": {"method": "r²SCAN", "program": "dft", "energy_above_hull_meV_per_atom": 0, "band_gap_eV": 4.0, "magnetic_order": "none"}, "notes_on_the_results": {"notes": ["Spin–orbit coupling doesn't change the gap in r²SCAN on this structure, and so is taken not to change HSE06's."], "on_the_method": {"known_error": "In our tests on crystals other than halides to which it gave 4 to 6 eV, HSE06 missed 14 measured band gaps by 0.4 eV on average, nearly always too narrow, and 28 edges of absorption by as much, either way."}}, "run_times": {"this_property": ["HSE06 single point with band energies (28 atoms, 16 k-points, bands at 4 k-points): 16 s on 16 vCPUs (AMD EPYC).", "r²SCAN+SOC single point with band energies (28 atoms, 36 k-points, with a search for the band edges over many further k-points): 19 s on 16 vCPUs (AMD EPYC).", "Together these used 9.3 vCPU-minutes.", "Of these, the runs added for a study of the band edges with spin–orbit coupling (methods run: r²SCAN+SOC) used 5.1 vCPU-minutes.", "A calculation may also rest on runs that weren't added for it."]}}